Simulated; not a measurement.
{"formula": "SrBi4S7", "space_group": "Cm", "property": "orbital make-up of the electronic states", "method": {"name": "r²SCAN+rVV10, with Löwdin's projections of the states", "program": "our DFT code", "known_error": "In our tests on 61 crystals, our DFT code and VASP agreed within 0.05 eV on a centre and 1 point on a share nine times in ten, but another choice of orbitals often changes a share by 10 to 60% of itself, and typically moves a centre by 0.1 eV, or by 0.3 for an early metal's d and 0.7 for a metal's p."}, "notes": ["Our DFT code projects the states on free atoms' orbitals, made orthogonal by Löwdin's method, and our own script averages over energy, so counts and shares are approximate.", "A shell's centre is the mean energy of the middle 80% of its filled states, over all its element's atoms, and its marks are the means around their 10% and 90% points. Its count includes its share of the bonds, so a formally empty shell has one too.", "Energies are from the valence-band top, and states are counted down to −17 eV. A shell may have gaps between its marks, so its centre is a mean and needn't be a level. Weight in a distant band can pull a mark far out, and the centre too.", "The shares of the highest filled and the lowest empty state are means over any states that are degenerate with them. Those within 0.3 eV can differ, since a flatter band nearby can outweigh that state.", "The rest of the states lies in shells that aren't named, such as most elements' outer s, or in no orbital, as between the atoms. Most metals' empty p shells aren't projected on, so their neighbours' counts and shares take in part of that weight.", "The empty d shell of Sr is projected on for the shares, and not for the counts.", "The d shell of Sr is wide enough to take in part of the neighbours' states, so its weight in the filled states can be too high.", "These states are calculated without spin–orbit coupling, which would split Bi 6p.", "The remaining notes are on the crystal's structure and ground state.", "Without spin–orbit coupling, the gap in r²SCAN+rVV10 of a compound of Pb, Bi or Po can be far wider than the real one, as it is in PbTe and Bi₂Te₃.", "With spin–orbit coupling a gap in r²SCAN+rVV10 is usually too narrow, so it needn't be nearer the real one than the gap without."], "values": {"filled_shells": {"Bi 6s": {"electrons_per_atom": 2.0, "centre_eV": -10.04, "lower_mark_eV": -13.5, "upper_mark_eV": -3.3}, "Bi 6p": {"electrons_per_atom": 2.2, "centre_eV": null, "lower_mark_eV": null, "upper_mark_eV": -1.9}, "S 3p": {"electrons_per_atom": 4.8, "centre_eV": -2.18, "lower_mark_eV": -4.7, "upper_mark_eV": -0.7}}, "shares_within_0.3_eV_of_the_valence_band_top_percent": {"S 3p": 81, "Bi 6s": 12, "Bi 6p": 2, "Sr 4d": 2, "the rest": 2}, "shares_within_0.3_eV_of_the_conduction_band_bottom_percent": {"Bi 6p": 65, "S 3p": 16, "Bi 6s": 2, "Sr 4d": 1, "the rest": 16}, "shares_of_the_highest_filled_state_percent": {"S 3p": 81, "Bi 6s": 14, "Sr 4d": 2, "Bi 6p": 2, "the rest": 1}, "shares_of_the_lowest_empty_state_percent": {"Bi 6p": 68, "S 3p": 12, "Bi 6s": 2, "the rest": 18}}, "structure": {"cell": {"a": 13.95, "b": 4.025, "c": 11.572, "beta": 102.98}, "sites": [["Sr", "2a", 0, 0, 0], ["Bi", "2a", 0.1485, 0, 0.4674], ["Bi", "2a", 0.2497, 0, 0.8687], ["Bi", "2a", 0.4378, 0, 0.5933], ["Bi", "2a", 0.7695, 0, 0.198], ["S", "2a", 0.0708, 0, 0.6774], ["S", "2a", 0.1468, 0, 0.2313], ["S", "2a", 0.3769, 0, 0.0832], ["S", "2a", 0.5137, 0, 0.4023], ["S", "2a", 0.6483, 0, 0.9776], ["S", "2a", 0.808, 0, 0.4601], ["S", "2a", 0.8453, 0, 0.7809]], "relaxed_in": "r²SCAN+rVV10", "starting_structure": "a calculated one from the Alexandria database"}, "ground_state": {"method": "r²SCAN+rVV10", "program": "our DFT code", "energy_above_hull_meV_per_atom": 36, "magnetic_order": "none"}, "notes_on_the_results": {"notes": ["Part of Bi 6p lies far down, among the s bands, which pull its lower mark down to −12.1 eV, and can pull its centre too, which comes out at −4.27 eV, so neither is given as a value."]}, "run_times": {"this_property": ["Our DFT code, r²SCAN+rVV10 single point with density of states, 2 runs (12 atoms, 147 k-points, 980-point k-mesh for the density of states): 74 to 79 s each on 16 vCPUs (AMD EPYC).", "Of these, the runs added for the analysis of the shells (methods run: r²SCAN+rVV10) used 21 vCPU-minutes.", "Of these, the runs added for the analysis of the band edges (methods run: r²SCAN+rVV10) used 20 vCPU-minutes.", "A calculation may also rest on runs that weren't added for it."]}}